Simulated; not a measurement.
{"formula": "Na4MgTeO6", "space_group": "C2", "property": "point defect", "of": {"defect": "Na vacancy", "site": ["Na", "2a", 0, 0, 0]}, "method": {"name": "r²SCAN supercell at one k-point, searched from several starting structures in PBEsol, corrected for its size, and set against HSE06's band edges", "program": "VASP 6.6.1, with our DFT code for the band edges and the permittivity, and pydefect 0.10.1 for the correction", "known_error": "This sort of defect wasn't checked systematically, but donors' levels deeper than 0.1 eV were 0.4 eV from measured ones on average, and anion vacancies' 0.6 eV, and localised holes were up to 0.8 eV too deep; formation energies were 0.5 eV off for Schottky and Frenkel pairs, nearly all in halides, and a like calculation of neutral oxygen vacancies was 0.8 eV off."}, "notes": ["The remaining notes are on the crystal's structure and ground state.", "The gap in r²SCAN is typically 20 to 30% too narrow, by our tests."], "caution": "Some of these results are doubtful; see the notes after them.", "values": {"host_band_gap_eV": 4.6, "stable_charges": [0, -1], "further_charges_may_be_stable": true, "transition_levels": [{"charges": "0/-1", "above_valence_band_eV": 1.69, "below_conduction_band_eV": 2.92, "kind": "hole localised at the defect"}], "formation_energy_with_fermi_level_at_valence_band_top_eV": {"+1": 2.09, "0": 1.52, "-1": 3.2}, "formation_energy_with_fermi_level_in_mid_gap_eV": 0.9, "growth_for_these_energies": {"favours_the_defect": "most", "chemical_potentials_from_elements_at_0_K_eV": {"Na": -2.5}, "in_equilibrium_with": ["O₂ gas at 1000 K and 1 bar", "solid Na₄TeO₅ from the Materials Project", "solid Na₂Mg₂TeO₆ from OQMD"]}, "opposite_growth": {"chemical_potentials_from_elements_at_0_K_eV": {"Na": -0.89}, "in_equilibrium_with": ["solid MgO from the Materials Project", "solid Na₂Te from the Materials Project", "solid Na₆TeO₆ (structure by analogy)"], "adds_to_formation_energy_eV": 1.61}, "unpaired_electrons": {"0": 1, "-1": 0}, "capture_of_a_carrier": {"charge_before": 0, "captures": "electron", "zero_phonon_line_eV": 2.92, "relaxation_energy_eV": 1.43, "mean_phonon_energy_meV": 60, "huang_rhys_factor": 23.9, "classical_barrier_to_nonradiative_capture_eV": 0.38, "emission_peak_if_radiative_eV": 1.48, "emission_width_at_300_K_eV": 0.76}}, "structure": {"cell": {"a": 5.449, "b": 9.397, "c": 5.67, "beta": 109.25}, "sites": [["Na", "2a", 0, 0, 0], ["Na", "2a", 0, 0.3177, 0], ["Na", "2a", 0, 0.6637, 0], ["Na", "2b", 0, 0.1597, 0.5], ["Mg", "2b", 0, 0.8273, 0.5], ["Te", "2b", 0, 0.4927, 0.5], ["O", "4c", 0.2001, 0.6477, 0.7077], ["O", "4c", 0.225, 0.4811, 0.296], ["O", "4c", 0.2361, 0.351, 0.709]], "relaxed_in": "r²SCAN", "starting_structure": "a guess, made by putting other elements into another crystal's structure, and relaxing or resizing it with learned potentials"}, "ground_state": {"method": "r²SCAN", "program": "our DFT code", "energy_above_hull_meV_per_atom": 0, "magnetic_order": "none"}, "notes_on_the_results": {"notes": ["Charges from +3 to −1 were calculated, in a supercell of 96 atoms whose images lie 10.9 Å apart. There, at one mean-value k-point, away from Γ, VASP relaxed 17 defect structures with PBEsol, and then, with r²SCAN, the best at each charge that the defect held. A relaxation stops, often at its first step in the second functional, once it is predicted to gain under 4 meV more in the first or 8 meV in the second, and that gain is counted. One that runs out of steps may have up to 50 meV left. The size correction (after Kumagai and Oba) uses a static permittivity of 6.8 to 10.8 by axis. Of three sites it is on the one that is lowest at a charge of −1, by 0.00 and 0.38 eV in PBEsol. Its other charges were started only there, and on another site its levels may differ. Of the four sites that Na has, only three were calculated.", "Aligned by the mean electrostatic potential, HSE06's valence-band top lies 0.86 eV below r²SCAN's, and its conduction-band bottom 0.27 eV above r²SCAN's, whose gap is 3.48 eV with the supercell's settings. These values leave out spin–orbit coupling, which hardly changes the ground state's gap. Unless it is said below, a deep level stays put while those edges move, so its depth changes by that edge's shift.", "At the level (0/−1) the hole is localised on a pair of O that were 2.59 Å apart. Its energy is taken from the orbital that it empties, in the distorted cell with that orbital filled, since r²SCAN would spread it out, and moves with the valence-band top from r²SCAN to HSE06. It isn't known whether the defect can turn positive, since no starting structure put a second hole into the first one's distortion.", "At a charge of −1, its 6 nearest O (at first 2.28 to 2.60 Å away) move about 0.05 Å outwards. At a charge of 0 the defect has the localised hole. It is shared by two O, which close from 2.59 to 2.30 Å and hold 55% and 38% of its orbital.", "At a charge of +1 it or the atoms near it can rearrange, but the best such structure that was found misses being stable by 0.57 eV where it comes nearest: one O atom nearby moves 1.0 Å towards the site, and then has 1 O at 1.57 Å.", "At a charge of 0 the defect can capture an electron from the conduction-band bottom, which frees 2.92 eV. The atoms then move, by 2.4 amu^½ Å in mass-weighted distance, and give 1.43 eV to phonons, so the emission peaks at 1.48 eV. Of that relaxation, 0.40 eV is the correction for the cell's size, mostly for the ions' polarisation beyond it. The motion and its forces are only those within the cell. By the forces that set off that motion, the phonons' mean energy is 60 meV, and so the Huang–Rhys factor is 24. That makes the band 0.69 eV wide at half its height in the cold, and 0.76 eV at 300 K. The two states' parabolas cross 0.38 eV up, which is the classical barrier to capture without light. Any error in HSE06's gap passes into these energies. Stiff modes rule the phonons' mean energy, so the Huang–Rhys factor is a lower bound. The electron is taken from its band's edge, though by this method it first traps itself in this crystal, by 0.48 eV, which would lower the zero-phonon line by as much. In our tests in GaN, this method's emission peaks were 0.15 to 0.9 eV too low.", "With the Fermi level at the valence-band top, Mg on Na's site and a distant vacancy of Mg together cost 1.6 eV less, so there this vacancy may turn into such a pair. By this method a hole also traps itself in the perfect crystal, by 1.04 eV, so no more than the rest of its depth binds it to the defect.", "O₂ is taken as no richer than at 1000 K and 1 bar, and all else is at 0 K. With the Fermi level less than 1.40 eV below the conduction-band bottom its energy is below zero, so it would form until it had pushed the Fermi level back.", "Only the nearest neighbours are listed, so longer bonds may be left out. HSE06 often makes so wide a gap too narrow, by a few tenths of an eV or, in the widest, by over 2 eV, so levels may lie further from one edge or both than is given, and one just inside the true gap may be missed. The edges' error also passes into the formation energies of charged states, and of those with a shallow or localised carrier.", "Another form of this crystal is 1 meV per atom lower, so this one may be unstable to a distortion that this supercell can't hold."]}, "run_times": {"this_property": ["Our DFT code, r²SCAN single point (12 atoms, 84 k-points): 12 s on 4 vCPUs (Intel Xeon).", "Our DFT code, HSE06 single point with band energies (12 atoms, 36 k-points, bands at 1 k-point): 48 s on 16 vCPUs (Intel Xeon).", "Our DFT code, r²SCAN single point with band energies (12 atoms, 135 k-points, bands at 4 k-points): 17 s on 4 vCPUs (Intel Xeon).", "Our DFT code, r²SCAN DFPT Γ-point phonons, permittivity and Born charges with their ground state (12 atoms, 84 k-points, further k-points of its own for the field's response): 41 s on 16 vCPUs (Intel Xeon).", "pydefect, finite-size charge corrections, 26 runs: 1 to 4 s each on 4 vCPUs, summing to 53 s.", "Its runs, timed or not, include those on the perfect crystal, and any on an element, but not those behind its hull of competing phases."]}}